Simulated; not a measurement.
{"material": "amorphous P₁₀Se₈₀Te₁₀", "nominal_atomic_percent": {"P": 10.0, "Se": 80.0, "Te": 10.0}, "how_its_cells_were_made": "A learned potential (a NEP) cooled 6 melts of about 100 atoms (starting temperature 1200 K) at 0.7 K/ps, under 0.3 GPa, and another, PET-MAD, annealed them. VASP, in r²SCAN+rVV10 without spin, then relaxed each glass's atoms and volume at 0 K. The melts were cooled under a load, which was chosen to bring six trial glasses near their measured densities. So fast a quench leaves more disorder than a real glass has, and the composition may really crystallise or unmix.", "cell": "Number 4 of 6. One cell's values scatter about the glass's.", "atoms_in_the_cell": {"P": 10, "Se": 80, "Te": 10}, "structure": {"method": "A learned potential's quench, last relaxed in r²SCAN+rVV10 by our DFT code.", "cubic_cell_side_angstrom": 14.496, "positions_angstrom": {"P": [[10.1, 6.14, 7.48], [3.69, 6.27, 6.07], [11.18, 7.68, 5.09], [6.23, 11.3, 13.48], [9.72, 6.67, 1.49], [9.26, 4.92, 12.79], [3.68, 2.04, 11.94], [3.64, 0.4, 7.26], [1.34, 5.92, 0.03], [1.84, 12.95, 13.18]], "Se": [[7.1, 11.65, 7.86], [13.94, 3.37, 1.81], [5.4, 3.32, 2.91], [3.79, 8.84, 12.46], [14.36, 1.12, 1.4], [6.12, 13.23, 9.34], [3.62, 10.72, 1.65], [4.99, 3.6, 13.01], [2.7, 5.64, 1.72], [5.18, 6.47, 4.6], [12.49, 9.44, 12.51], [10.99, 3.45, 13.15], [12.11, 5.51, 10.4], [2.61, 5.8, 12.62], [2.24, 0.05, 9.07], [0.68, 7.94, 10.16], [0.45, 10.73, 4.7], [14.04, 4.52, 14.25], [14.01, 2.52, 7.75], [10.49, 1.29, 1.16], [5.04, 0.27, 12.03], [8.39, 2.33, 5.11], [12.82, 7.57, 13.86], [3.61, 12.9, 6.28], [13.39, 7.49, 5.82], [10.29, 14.2, 2.87], [9.03, 12.82, 7.14], [8.05, 2.62, 10.8], [2.13, 12.45, 2.15], [0.94, 5.69, 10.95], [14.2, 12.31, 10.13], [8.88, 0.48, 10.25], [9.9, 5.98, 9.73], [5.56, 11.96, 1.03], [8.1, 7.93, 3.75], [7.91, 4.27, 14.45], [7.94, 5.92, 6.77], [6.05, 10.96, 4.38], [9.92, 6.96, 13.71], [8.8, 12.66, 1.85], [7.22, 9.22, 13.58], [13.56, 12.61, 4.45], [2.94, 2.66, 10.03], [4.29, 6.64, 9.74], [14.0, 9.67, 6.59], [10.28, 8.4, 7.07], [1.06, 11.31, 11.74], [4.61, 11.07, 11.98], [5.19, 8.31, 14.3], [7.67, 3.68, 3.34], [13.83, 2.87, 5.48], [9.98, 11.99, 14.35], [11.99, 4.44, 5.68], [11.73, 5.96, 2.2], [0.06, 14.15, 5.9], [4.11, 5.04, 7.97], [1.78, 5.11, 5.44], [7.6, 9.55, 5.39], [4.13, 9.73, 7.3], [0.52, 12.24, 0.44], [7.46, 12.85, 12.67], [2.06, 1.77, 13.53], [11.15, 0.18, 10.73], [3.04, 10.49, 9.22], [7.11, 13.14, 4.38], [10.84, 4.23, 3.7], [3.22, 2.12, 6.1], [0.77, 0.27, 12.25], [2.52, 8.1, 6.67], [9.48, 9.22, 10.74], [11.56, 9.54, 3.83], [7.44, 8.84, 9.54], [11.82, 3.21, 10.94], [0.55, 7.99, 0.29], [10.88, 0.66, 6.32], [11.75, 10.74, 0.76], [10.87, 11.71, 8.23], [5.06, 14.17, 3.81], [5.76, 0.64, 8.04], [12.93, 8.54, 10.3]], "Te": [[5.24, 1.1, 1.68], [12.46, 0.46, 14.29], [1.51, 12.27, 7.94], [10.06, 11.76, 10.65], [7.49, 3.49, 7.22], [9.71, 9.26, 2.06], [12.63, 0.16, 7.89], [0.9, 6.61, 3.6], [6.64, 6.57, 10.61], [6.97, 1.97, 13.11]]}}, "density": {"method": "The volume that VASP's r²SCAN+rVV10 gave after the learned potential's quench.", "known_error": "It was about 4% under the measured density in 32 chalcogenide glasses and films.", "g_per_cm3": 4.31}, "thermal_conductivity": {"method": "Calculated by the harmonic theory of Allen and Feldman, in r²SCAN+rVV10 without spin, by our plane-wave PAW DFT code. That relaxed the cell's atoms again at its volume, to 0.003 eV/Å, and found its force constants by perturbation theory, at 300 eV and Γ. They were interpolated to 4×4×4 wavevectors, with the long-ranged forces of the Born charges. A mode's diffusivity sums its couplings to the others by the heat flux, and we gave that sum's delta function a Gaussian's standard deviation of 0.35 meV, which is four spacings of the lower half of the modes. The modes have Bose–Einstein statistics, and the structure is frozen at every temperature. Anharmonicity, the long free paths of sound waves, any electrons' heat and a film's interfaces are left out.", "known_error": "It usually reads low, and it failed its check on changes. For about 35 chalcogenide glasses and films at room temperature, it gave a median of about 0.75 of the measured value, and 0.6 to 1.15 for eight in ten. Most bulk selenides read about 0.7, as did Ge₂Sb₂Te₅, the best-measured film, while one laboratory's films and two Te-rich glasses mostly read high. It followed the changes among bulk Ge–Ga–Se glasses, but among like tellurides it did worse than assuming none. Other temperatures are unchecked, and many such glasses soften or crystallise below 600 K.", "at_300_k_w_per_m_k": 0.134, "along_x_y_and_z_at_300_k_w_per_m_k": [0.136, 0.139, 0.126], "by_temperature_w_per_m_k": {"100 K": 0.125, "150 K": 0.13, "200 K": 0.132, "250 K": 0.133, "300 K": 0.134, "400 K": 0.134, "500 K": 0.134, "600 K": 0.135}}, "dielectric_response": {"method": "Perturbation theory in r²SCAN+rVV10 by our DFT code, on one shifted k-point, with the ions' part from the harmonic modes at Γ. One soft mode can dominate that part in a cell.", "known_error": "These weren't checked against measurements, and defect levels in a quenched cell's gap can inflate them. In 99 chalcogenide cells the electronic constant was a median 6% above that of a method in VASP, and the static one 9%. In this cell, the program warned that the k-points may be too few for this response.", "electronic_dielectric_constant": 9.11, "static_dielectric_constant": 15.6, "mean_born_charges_e": {"P": 1.57, "Se": -0.41, "Te": 1.68}}, "run_times": ["r²SCAN+rVV10 relaxation, perturbation theory with a field and Allen–Feldman sums in our DFT code (100 atoms): 1,085 s on 16 vCPUs (AMD EPYC)."]}